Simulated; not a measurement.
{"formula": "ScTiCo", "space_group": "P-62m", "property": "electric field gradients and quadrupole couplings", "method": {"name": "r²SCAN", "program": "dft", "known_error": "In our tests on 74 crystals, 83 quadrupole couplings of various elements lay typically 10% from the measured ones, and within 25% four times in five, though small ones can be far off."}, "notes": ["The gradients are for atoms at rest. Vzz is the tensor's principal value of largest size. A coupling is the size of eQVzz/h, for the isotope's tabulated quadrupole moment Q (Stone, IAEA, INDC(NDS)-0833, 2021). A site's number counts its element's sites in the structure's order.", "The remaining notes are on the crystal's structure and ground state.", "r²SCAN puts the magnetic metals Cr, Fe and Co too low in energy beside many of their compounds, so one that has been made can seem unstable, most of all where that element is among its competing phases."], "caution": "Some of these results are doubtful; see the notes after them.", "structure": {"cell": {"a": 6.253, "c": 4.353}, "sites": [["Sc", "3f", 0.4136, 0, 0], ["Ti", "3g", 0.7382, 0, 0.5], ["Co", "1a", 0, 0, 0], ["Co", "2d", "1/3", "2/3", 0.5]], "relaxed_in": "r²SCAN", "starting_structure": "a calculated one from the Alexandria database"}, "values": {"sites": {"Sc": {"Vzz_1e21_V_per_m2": 1.75, "asymmetry": 0.55, "Vzz_axis": "at right angles to c (towards a neighbouring Co)", "isotope": "45Sc", "quadrupole_coupling_size_MHz": 9.31, "highest_NQR_line_MHz": 1.93}, "Ti": {"Vzz_1e21_V_per_m2": 1.23, "asymmetry": 0.61, "isotope": "49Ti", "quadrupole_coupling_size_MHz": 7.35, "highest_NQR_line_MHz": 1.51}, "Co1": {"Vzz_1e21_V_per_m2": -1.72, "asymmetry": 0.0, "isotope": "59Co", "quadrupole_coupling_size_MHz": 17.5, "highest_NQR_line_MHz": 3.75}, "Co2": {"Vzz_1e21_V_per_m2": -5.01, "asymmetry": 0.0, "isotope": "59Co", "quadrupole_coupling_size_MHz": 50.9, "highest_NQR_line_MHz": 10.9}}}, "ground_state": {"method": "r²SCAN", "program": "dft", "energy_above_hull_meV_per_atom": 107, "magnetic_order": "none"}, "notes_on_the_results": {"notes": ["At Ti, Co1 and Co2, a coarser mesh of k-points may change the gradient by up to a quarter, or by 0.04 × 10²¹ V/m² where it is small.", "The remaining notes are on the crystal's structure and ground state.", "Another structure of this formula, one from our own calculations in space group Pnma, lies 46 meV per atom below the crystal."]}, "run_times": {"this_property": ["r²SCAN single point with electric field gradients (9 atoms, 3,211 k-points): 28 s on 16 vCPUs (AMD EPYC).", "r²SCAN single point with electric field gradients (9 atoms, 1,500 k-points): 46 s on 4 vCPUs (AMD EPYC).", "Together these used 11 vCPU-minutes."]}}